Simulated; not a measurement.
{"material": "amorphous Ge₂₃As₁₇Se₆₀", "nominal_atomic_percent": {"As": 17.0, "Ge": 23.0, "Se": 60.0}, "how_its_cells_were_made": "A learned potential (a NEP) cooled 6 melts of about 100 atoms (starting temperature 1200 K) at 0.7 K/ps, under 0.3 GPa, and another, PET-MAD, annealed them. VASP, in r²SCAN+rVV10 without spin, then relaxed each glass's atoms and volume at 0 K. The melts were cooled under a load, which was chosen to bring six trial glasses near their measured densities. So fast a quench leaves more disorder than a real glass has, and the composition may really crystallise or unmix.", "cell": "Number 6 of 6. One cell's values scatter about the glass's.", "atoms_in_the_cell": {"As": 18, "Ge": 24, "Se": 62}, "structure": {"method": "A learned potential's quench, last relaxed in r²SCAN+rVV10 by our DFT code.", "cubic_cell_side_angstrom": 14.71, "positions_angstrom": {"As": [[9.52, 10.06, 2.1], [12.45, 10.64, 8.92], [8.37, 6.62, 10.39], [1.74, 9.61, 4.38], [3.2, 13.27, 3.3], [1.22, 3.52, 5.99], [3.06, 2.7, 13.69], [1.28, 12.55, 0.3], [5.36, 2.92, 11.29], [9.21, 11.48, 10.66], [6.51, 8.16, 14.42], [13.78, 11.84, 10.72], [6.13, 11.73, 8.59], [7.72, 9.94, 9.31], [8.26, 0.92, 12.68], [2.41, 2.53, 8.02], [9.42, 6.92, 8.11], [6.47, 8.18, 10.43]], "Ge": [[9.43, 2.6, 7.38], [10.42, 8.99, 13.65], [2.38, 6.28, 4.87], [6.82, 0.55, 0.74], [8.36, 5.95, 2.08], [12.41, 6.59, 0.24], [13.29, 1.86, 11.64], [13.12, 11.11, 5.14], [2.78, 14.56, 6.5], [3.5, 9.07, 9.45], [10.32, 12.84, 3.41], [7.17, 4.87, 9.11], [8.48, 0.57, 5.25], [11.06, 8.46, 3.19], [14.61, 14.63, 14.47], [1.65, 9.79, 12.56], [3.23, 8.81, 0.9], [5.29, 6.78, 3.02], [12.11, 6.77, 11.18], [5.62, 13.99, 3.28], [12.32, 4.46, 9.15], [14.33, 3.47, 0.03], [1.74, 11.66, 8.44], [11.42, 13.79, 12.91]], "Se": [[10.58, 12.19, 8.81], [14.14, 3.03, 9.77], [8.03, 2.89, 5.5], [0.08, 11.13, 3.46], [8.01, 9.65, 13.34], [10.77, 4.78, 10.91], [4.38, 7.57, 5.08], [2.33, 0.58, 4.27], [6.44, 4.83, 3.39], [12.43, 3.17, 13.39], [13.71, 6.79, 12.95], [0.85, 7.54, 3.53], [1.41, 5.76, 6.96], [9.1, 13.38, 13.16], [5.59, 1.55, 2.49], [3.14, 12.23, 6.46], [4.89, 9.9, 14.31], [1.83, 9.25, 7.85], [8.86, 9.16, 7.42], [2.24, 12.11, 12.83], [13.31, 6.63, 9.13], [12.85, 8.51, 1.57], [3.45, 10.24, 2.74], [4.87, 4.55, 9.56], [3.11, 13.94, 0.99], [1.06, 8.87, 14.67], [2.74, 4.05, 4.16], [7.04, 8.29, 2.21], [10.05, 6.45, 3.89], [3.02, 8.09, 11.58], [11.56, 0.41, 10.93], [8.69, 1.88, 0.13], [11.95, 9.08, 5.36], [4.41, 1.38, 7.34], [14.59, 9.63, 11.02], [10.15, 6.54, 14.22], [7.62, 5.74, 6.96], [4.37, 11.21, 10.18], [4.9, 4.22, 13.28], [13.93, 11.85, 7.34], [12.27, 14.67, 0.23], [8.72, 11.21, 4.07], [11.14, 11.75, 1.48], [0.41, 0.47, 12.2], [9.87, 0.29, 7.16], [6.97, 13.04, 1.55], [5.22, 7.86, 8.4], [13.27, 4.86, 1.64], [11.36, 3.98, 7.03], [1.4, 4.44, 13.5], [9.63, 0.39, 3.19], [10.81, 8.73, 11.1], [12.41, 11.65, 12.69], [3.74, 6.52, 1.24], [0.52, 1.66, 1.28], [1.02, 0.53, 7.92], [3.19, 1.9, 11.38], [5.99, 0.31, 13.23], [6.61, 13.82, 5.47], [7.42, 13.06, 10.18], [12.03, 13.19, 4.97], [8.28, 2.75, 9.44]]}}, "density": {"method": "The volume that VASP's r²SCAN+rVV10 gave after the learned potential's quench.", "known_error": "It was about 4% under the measured density in 32 chalcogenide glasses and films.", "g_per_cm3": 4.17}, "thermal_conductivity": {"method": "Calculated by the harmonic theory of Allen and Feldman, in r²SCAN+rVV10 without spin, by our plane-wave PAW DFT code. That relaxed the cell's atoms again at its volume, to 0.003 eV/Å, and found its force constants by perturbation theory, at 300 eV and Γ. They were interpolated to 4×4×4 wavevectors, with the long-ranged forces of the Born charges. A mode's diffusivity sums its couplings to the others by the heat flux, and we gave that sum's delta function a Gaussian's standard deviation of 0.39 meV, which is four spacings of the lower half of the modes. The modes have Bose–Einstein statistics, and the structure is frozen at every temperature. Anharmonicity, the long free paths of sound waves, any electrons' heat and a film's interfaces are left out.", "known_error": "It usually reads low, and it failed its check on changes. For about 35 chalcogenide glasses and films at room temperature, it gave a median of about 0.75 of the measured value, and 0.6 to 1.15 for eight in ten. Most bulk selenides read about 0.7, as did Ge₂Sb₂Te₅, the best-measured film, while one laboratory's films and two Te-rich glasses mostly read high. It followed the changes among bulk Ge–Ga–Se glasses, but among like tellurides it did worse than assuming none. Other temperatures are unchecked, and many such glasses soften or crystallise below 600 K.", "at_300_k_w_per_m_k": 0.155, "along_x_y_and_z_at_300_k_w_per_m_k": [0.178, 0.155, 0.133], "by_temperature_w_per_m_k": {"100 K": 0.137, "150 K": 0.147, "200 K": 0.152, "250 K": 0.154, "300 K": 0.155, "400 K": 0.157, "500 K": 0.157, "600 K": 0.158}}, "dielectric_response": {"method": "Perturbation theory in r²SCAN+rVV10 by our DFT code, on one shifted k-point, with the ions' part from the harmonic modes at Γ. One soft mode can dominate that part in a cell.", "known_error": "These weren't checked against measurements, and defect levels in a quenched cell's gap can inflate them. In 99 chalcogenide cells the electronic constant was a median 6% above that of a method in VASP, and the static one 9%.", "electronic_dielectric_constant": 6.86, "static_dielectric_constant": 9.81, "mean_born_charges_e": {"As": 1.26, "Ge": 2.38, "Se": -1.28}}, "run_times": ["r²SCAN+rVV10 relaxation, perturbation theory with a field and Allen–Feldman sums in our DFT code (104 atoms): 3,031 s on 16 vCPUs (AMD EPYC)."]}